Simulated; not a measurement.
{"material": "monolayer ZrS₂ on RuAl(110)", "family": "contacts to monolayer semiconductors", "design": {"channel": "ZrS2", "contact": "RuAl", "face": null}, "system": "monolayer ZrS₂ on RuAl(110)", "channel": "ZrS₂", "contact": "RuAl", "contact_structure": "B2", "contact_face": "(110)", "method": "One unstrained sheet on a slab of the contact, relaxed in r²SCAN+rVV10 by our DFT code, with 0.1 eV of Gaussian smearing, from a structure that the learned potential PET-MAD had chosen and relaxed. The free sheet's HSE06 band edges, with spin–orbit shifts from r²SCAN in VASP, are placed by the electrostatic potential at the sheet's innermost atoms. The values are the cells' weighted mean.", "check_against_measurements": {"summary": "Against published spectra of 18 monolayers on clean conductors (such as those of Bruix et al.), hole barriers were 0.20 eV off (root mean square, and 0.64 at worst), and the change from one channel to another 0.13 eV off, while three monolayer transistors' electron barriers (Xing et al. and Liu et al.) were 0.16 to 0.63 eV under the calculated ones. The change from one contact to another is much less sure: in those spectra it was 0.23 eV off, no better than predicting no change (0.20), and in devices, mostly of thicker flakes that were calculated as one sheet, it was 0.34 eV off against 0.42, a gain that rests on one laboratory's series, with only 5 of 14 large calculated changes measured at half their size or more. One more measured contact gave no result, as its relaxation didn't settle. A later comparison, with one spectrum each of MoSSe, WSSe, PtTe₂, phosphorene, arsenene and PbI₂ (such as that of Sakano et al.), was worse: their hole barriers were 0.38 eV off (0.73 for phosphorene), and a change of channel 0.41 eV, against 0.73 for predicting none. Beyond those, only the dichalcogenides of Mo and W, PtSe₂, InSe and GaSe were compared. The other properties, the metallic compounds and most of the other contacts weren't.", "properties": {"electron barrier": {"bar": "missed, with an error of 0.23 eV in a change of contact in spectra, against 0.20 for predicting no change, though it met the bar in devices and, over all the spectra, for a change of channel", "least_change_taken_as_resolved": "0.45 eV"}, "hole barrier": {"bar": "missed, with an error of 0.23 eV in a change of contact in spectra, against 0.20 for predicting no change, though it met the bar in devices and, over all the spectra, for a change of channel", "least_change_taken_as_resolved": "0.45 eV"}}, "failed": {"a barrier's change between two contacts, against spectra": "an error in a change of 0.23 eV, against a bar of 0.40 and 0.20 for predicting no change, though it beat that against devices"}}, "limits": "This is an ideal, clean and static contact to an undoped sheet, unlike a metal that is evaporated straight onto one. The free sheet's edges are moved rigidly, which leaves out the contact's screening of the gap and the mixing of their states. Barriers read from transistors can be far lower. Only pure Fe, Co and Ni have spin, and no charge density wave is looked for, though a contact's free top layer can relax into one. The sheet can shift one thin slab's work function by up to about 0.3 eV.", "caution": "Some of these results are doubtful; see the notes after them.", "definitions": "The electron barrier is the sheet's conduction edge less the Fermi level, and the hole barrier the Fermi level less its valence edge. The spacing is between the two facing planes of atoms. The work of separation parts the two without letting either relax.", "free_sheet": {"structure": "1T", "lattice_A": [3.678, 3.678], "ionisation_energy_eV": 7.059, "electron_affinity_eV": 5.073}, "values": {"electron_barrier_eV": 0.595, "hole_barrier_eV": 1.391, "work_function_of_slab_underside_eV": 4.839, "vacuum_level_change_on_adding_sheet_eV": 0.327, "rigid_work_of_separation_J_per_m2": 2.162, "spacing_between_outer_planes_A": 2.051}, "cells": [{"contact_thickness": "5 planes", "contact_strains": [0.0431, -0.0218], "area_A2": 140.59, "weight": 0.5, "values": {"electron_barrier_eV": 0.622, "hole_barrier_eV": 1.364, "work_function_of_slab_underside_eV": 4.838, "vacuum_level_change_on_adding_sheet_eV": 0.333, "rigid_work_of_separation_J_per_m2": 2.191, "spacing_between_outer_planes_A": 2.052}, "largest_force_eV_per_A": 0.009, "structure_from_learned_potential": {"cell_A": [[-0.0, 12.741, 0.0], [-11.034, -6.371, 0.0], [0.0, 0.0, 27.664]], "symbols": ["Zr", "S", "S", "Zr", "S", "S", "Zr", "S", "S", "Zr", "S", "S", "Zr", "S", "S", "Zr", "S", "S", "Zr", "S", "S", "Zr", "S", "S", "Zr", "S", "S", "Zr", "S", "S", "Zr", "S", "S", "Zr", "S", "S", "Ru", "Ru", "Ru", "Ru", "Ru", "Ru", "Ru", "Ru", "Ru", "Ru", "Ru", "Al", "Al", "Al", "Al", "Al", "Al", "Al", "Al", "Al", "Al", "Al", "Ru", "Ru", "Ru", "Ru", "Ru", "Ru", "Ru", "Ru", "Ru", "Ru", "Ru", "Al", "Al", "Al", "Al", "Al", "Al", "Al", "Al", "Al", "Al", "Al", "Ru", "Ru", "Ru", "Ru", "Ru", "Ru", "Ru", "Ru", "Ru", "Ru", "Ru", "Al", "Al", "Al", "Al", "Al", "Al", "Al", "Al", "Al", "Al", "Al", "Ru", "Ru", "Ru", "Ru", "Ru", "Ru", "Ru", "Ru", "Ru", "Ru", "Ru", "Al", "Al", "Al", "Al", "Al", "Al", "Al", "Al", "Al", "Al", "Al", "Ru", "Ru", "Ru", "Ru", "Ru", "Ru", "Ru", "Ru", "Ru", "Ru", "Ru", "Al", "Al", "Al", "Al", "Al", "Al", "Al", "Al", "Al", "Al", "Al"], "positions_A": [[-9.798, 6.761, 18.642], [-9.85, 8.796, 20.228], [-7.855, 7.803, 17.31], [-6.085, 6.855, 19.024], [-6.297, 8.931, 20.391], [-4.211, 7.894, 17.537], [-8.108, 9.963, 18.759], [-7.819, 12.07, 20.154], [-6.139, 10.755, 17.239], [-9.972, 13.082, 19.312], [-9.557, 15.371, 20.235], [-8.418, 14.004, 17.407], [-4.325, 9.921, 19.094], [-4.517, 12.162, 20.244], [-2.442, 10.789, 17.618], [-6.232, 13.127, 18.275], [-6.144, 15.27, 19.602], [-3.911, 13.63, 17.169], [-7.911, 16.376, 18.042], [-7.992, 18.242, 19.909], [-5.773, 17.81, 17.162], [-0.63, 9.825, 19.213], [-0.461, 12.101, 20.395], [0.746, 10.981, 17.29], [-2.438, 12.908, 19.133], [-2.67, 15.224, 20.117], [-0.673, 14.195, 17.294], [-4.226, 16.012, 18.176], [-4.431, 18.198, 20.266], [-2.422, 17.666, 17.462], [-0.693, 16.189, 18.87], [-0.734, 18.253, 20.579], [1.024, 17.541, 17.577], [-2.565, 19.503, 19.291], [-2.549, 21.662, 20.664], [-0.735, 20.498, 17.702], [0.037, -0.01, 15.619], [-2.001, 2.23, 15.525], [-5.07, -0.51, 15.534], [-7.933, -3.467, 15.513], [-0.964, 7.57, 15.412], [-4.005, 4.596, 15.546], [-7.081, 1.738, 15.544], [-10.005, -1.229, 15.347], [-3.009, 9.918, 15.498], [-5.943, 6.958, 15.596], [-9.084, 4.116, 15.408], [-8.519, 6.646, 15.209], [-10.48, -3.74, 15.212], [-2.497, -0.334, 15.196], [-5.468, 9.562, 15.168], [-9.563, 1.432, 15.226], [-1.458, 4.974, 15.243], [-4.588, 2.098, 15.196], [-7.552, -0.841, 15.196], [-0.543, 10.075, 15.222], [-3.44, 7.254, 15.226], [-6.621, 4.242, 15.188], [-9.53, -4.923, 13.263], [-0.502, 3.764, 13.263], [-3.511, 0.869, 13.263], [-6.52, -2.027, 13.263], [-10.533, 2.606, 13.263], [-2.508, 6.081, 13.263], [-5.517, 3.185, 13.263], [-8.527, 0.29, 13.263], [-1.505, 11.294, 13.263], [-4.514, 8.398, 13.263], [-7.523, 5.502, 13.263], [-7.022, 8.108, 13.269], [-9.028, -2.317, 13.269], [-1.003, 1.158, 13.269], [-4.012, -1.738, 13.269], [-8.025, 2.896, 13.269], [-11.034, 0.0, 13.269], [-3.009, 3.475, 13.269], [-6.019, 0.579, 13.269], [-10.031, 5.212, 13.269], [-2.006, 8.687, 13.269], [-5.016, 5.792, 13.269], [-8.025, -3.475, 11.166], [-10.031, -1.158, 11.166], [-2.006, 2.317, 11.166], [-5.016, -0.579, 11.166], [-9.028, 4.054, 11.166], [-1.003, 7.529, 11.166], [-4.012, 4.633, 11.166], [-7.022, 1.738, 11.166], [-11.034, -6.371, 11.166], [-3.009, 9.846, 11.166], [-6.019, 6.95, 11.166], [-5.517, -3.185, 11.167], [-7.523, -0.869, 11.167], [-10.533, -3.764, 11.167], [-2.508, -0.29, 11.167], [-6.52, 4.344, 11.167], [-9.53, 1.448, 11.167], [-1.505, 4.923, 11.167], [-4.514, 2.027, 11.167], [-8.527, 6.66, 11.167], [-0.502, 10.135, 11.167], [-3.511, 7.239, 11.167], [-6.52, -2.027, 9.091], [-8.527, 0.29, 9.091], [-0.502, 3.764, 9.091], [-3.511, 0.869, 9.091], [-7.523, 5.502, 9.091], [-10.533, 2.606, 9.091], [-2.508, 6.081, 9.091], [-5.517, 3.185, 9.091], [-9.53, -4.923, 9.091], [-1.505, 11.294, 9.091], [-4.514, 8.398, 9.091], [-4.012, -1.738, 9.062], [-6.019, 0.579, 9.062], [-9.028, -2.317, 9.062], [-1.003, 1.158, 9.062], [-5.016, 5.792, 9.062], [-8.025, 2.896, 9.062], [-11.034, 0.0, 9.062], [-3.009, 3.475, 9.062], [-7.022, 8.108, 9.062], [-10.031, 5.212, 9.062], [-2.006, 8.687, 9.062], [-5.016, -0.579, 7.0], [-7.022, 1.738, 7.0], [-10.031, -1.158, 7.0], [-2.006, 2.317, 7.0], [-6.019, 6.95, 7.0], [-9.028, 4.054, 7.0], [-1.003, 7.529, 7.0], [-4.012, 4.633, 7.0], [-8.025, -3.475, 7.0], [-11.034, -6.371, 7.0], [-3.009, 9.846, 7.0], [-2.508, -0.29, 7.038], [-4.514, 2.027, 7.038], [-7.523, -0.869, 7.038], [-10.533, -3.764, 7.038], [-3.511, 7.239, 7.038], [-6.52, 4.344, 7.038], [-9.53, 1.448, 7.038], [-1.505, 4.923, 7.038], [-5.517, -3.185, 7.038], [-8.527, 6.66, 7.038], [-0.502, 10.135, 7.038]]}, "structure_after_dft": {"cell_A": [[-0.0, 12.741, 0.0], [-11.034, -6.371, 0.0], [0.0, 0.0, 27.664]], "symbols": ["Zr", "S", "S", "Zr", "S", "S", "Zr", "S", "S", "Zr", "S", "S", "Zr", "S", "S", "Zr", "S", "S", "Zr", "S", "S", "Zr", "S", "S", "Zr", "S", "S", "Zr", "S", "S", "Zr", "S", "S", "Zr", "S", "S", "Ru", "Ru", "Ru", "Ru", "Ru", "Ru", "Ru", "Ru", "Ru", "Ru", "Ru", "Al", "Al", "Al", "Al", "Al", "Al", "Al", "Al", "Al", "Al", "Al", "Ru", "Ru", "Ru", "Ru", "Ru", "Ru", "Ru", "Ru", "Ru", "Ru", "Ru", "Al", "Al", "Al", "Al", "Al", "Al", "Al", "Al", "Al", "Al", "Al", "Ru", "Ru", "Ru", "Ru", "Ru", "Ru", "Ru", "Ru", "Ru", "Ru", "Ru", "Al", "Al", "Al", "Al", "Al", "Al", "Al", "Al", "Al", "Al", "Al", "Ru", "Ru", "Ru", "Ru", "Ru", "Ru", "Ru", "Ru", "Ru", "Ru", "Ru", "Al", "Al", "Al", "Al", "Al", "Al", "Al", "Al", "Al", "Al", "Al", "Ru", "Ru", "Ru", "Ru", "Ru", "Ru", "Ru", "Ru", "Ru", "Ru", "Ru", "Al", "Al", "Al", "Al", "Al", "Al", "Al", "Al", "Al", "Al", "Al"], "positions_A": [[-9.844, 6.766, 18.421], [-10.011, 8.774, 19.999], [-7.829, 7.819, 17.283], [-6.155, 6.772, 19.05], [-6.314, 8.885, 20.395], [-4.306, 7.881, 17.485], [-8.143, 9.906, 18.824], [-7.878, 12.025, 20.226], [-6.208, 10.744, 17.223], [-9.943, 13.094, 19.325], [-9.604, 15.381, 20.231], [-8.461, 14.035, 17.405], [-4.388, 9.891, 19.088], [-4.615, 12.094, 20.253], [-2.5, 10.8, 17.654], [-6.337, 13.123, 18.317], [-6.191, 15.274, 19.621], [-4.089, 13.556, 17.258], [-7.914, 16.381, 18.032], [-8.114, 18.264, 19.849], [-5.836, 17.821, 17.148], [-0.673, 9.842, 19.235], [-0.496, 12.122, 20.322], [0.673, 10.878, 17.267], [-2.542, 12.922, 19.209], [-2.608, 15.299, 19.911], [-0.963, 13.953, 17.264], [-4.322, 15.984, 18.108], [-4.449, 18.187, 20.237], [-2.557, 17.728, 17.391], [-0.726, 16.208, 18.367], [-0.738, 18.152, 20.418], [1.178, 17.645, 17.556], [-2.526, 19.446, 19.29], [-2.62, 21.611, 20.602], [-0.786, 20.502, 17.713], [0.038, -0.051, 15.604], [-1.918, 2.315, 15.474], [-5.086, -0.528, 15.528], [-7.939, -3.472, 15.483], [-0.98, 7.556, 15.394], [-3.999, 4.58, 15.521], [-7.092, 1.746, 15.561], [-10.027, -1.264, 15.327], [-3.018, 9.941, 15.482], [-5.948, 7.022, 15.614], [-9.08, 4.102, 15.398], [-8.525, 6.639, 15.192], [-10.472, -3.774, 15.181], [-2.527, -0.309, 15.164], [-5.466, 9.585, 15.136], [-9.571, 1.4, 15.201], [-1.47, 4.961, 15.213], [-4.549, 2.072, 15.195], [-7.563, -0.828, 15.159], [-0.564, 10.05, 15.193], [-3.448, 7.273, 15.191], [-6.619, 4.22, 15.162], [-9.53, -4.923, 13.236], [-0.502, 3.764, 13.236], [-3.511, 0.869, 13.236], [-6.52, -2.027, 13.236], [-10.533, 2.606, 13.236], [-2.508, 6.081, 13.236], [-5.517, 3.185, 13.236], [-8.527, 0.29, 13.236], [-1.505, 11.294, 13.236], [-4.514, 8.398, 13.236], [-7.523, 5.502, 13.236], [-7.022, 8.108, 13.274], [-9.028, -2.317, 13.274], [-1.003, 1.158, 13.274], [-4.012, -1.738, 13.274], [-8.025, 2.896, 13.274], [-11.034, 0.0, 13.274], [-3.009, 3.475, 13.274], [-6.019, 0.579, 13.274], [-10.031, 5.212, 13.274], [-2.006, 8.687, 13.274], [-5.016, 5.792, 13.274], [-8.025, -3.475, 11.178], [-10.031, -1.158, 11.178], [-2.006, 2.317, 11.178], [-5.016, -0.579, 11.178], [-9.028, 4.054, 11.178], [-1.003, 7.529, 11.178], [-4.012, 4.633, 11.178], [-7.022, 1.738, 11.178], [-11.034, -6.371, 11.178], [-3.009, 9.846, 11.178], [-6.019, 6.95, 11.178], [-5.517, -3.185, 11.152], [-7.523, -0.869, 11.152], [-10.533, -3.764, 11.152], [-2.508, -0.29, 11.152], [-6.52, 4.344, 11.152], [-9.53, 1.448, 11.152], [-1.505, 4.923, 11.152], [-4.514, 2.027, 11.152], [-8.527, 6.66, 11.152], [-0.502, 10.135, 11.152], [-3.511, 7.239, 11.152], [-6.52, -2.027, 9.092], [-8.527, 0.29, 9.092], [-0.502, 3.764, 9.092], [-3.511, 0.869, 9.092], [-7.523, 5.502, 9.092], [-10.533, 2.606, 9.092], [-2.508, 6.081, 9.092], [-5.517, 3.185, 9.092], [-9.53, -4.923, 9.092], [-1.505, 11.294, 9.092], [-4.514, 8.398, 9.092], [-4.012, -1.738, 9.097], [-6.019, 0.579, 9.097], [-9.028, -2.317, 9.097], [-1.003, 1.158, 9.097], [-5.016, 5.792, 9.097], [-8.025, 2.896, 9.097], [-11.034, 0.0, 9.097], [-3.009, 3.475, 9.097], [-7.022, 8.108, 9.097], [-10.031, 5.212, 9.097], [-2.006, 8.687, 9.097], [-5.016, -0.579, 7.021], [-7.022, 1.738, 7.021], [-10.031, -1.158, 7.021], [-2.006, 2.317, 7.021], [-6.019, 6.95, 7.021], [-9.028, 4.054, 7.021], [-1.003, 7.529, 7.021], [-4.012, 4.633, 7.021], [-8.025, -3.475, 7.021], [-11.034, -6.371, 7.021], [-3.009, 9.846, 7.021], [-2.508, -0.29, 7.034], [-4.514, 2.027, 7.034], [-7.523, -0.869, 7.034], [-10.533, -3.764, 7.034], [-3.511, 7.239, 7.034], [-6.52, 4.344, 7.034], [-9.53, 1.448, 7.034], [-1.505, 4.923, 7.034], [-5.517, -3.185, 7.034], [-8.527, 6.66, 7.034], [-0.502, 10.135, 7.034]]}}, {"contact_thickness": "6 planes", "contact_strains": [0.0431, -0.0218], "area_A2": 140.59, "weight": 0.5, "values": {"electron_barrier_eV": 0.569, "hole_barrier_eV": 1.417, "work_function_of_slab_underside_eV": 4.84, "vacuum_level_change_on_adding_sheet_eV": 0.321, "rigid_work_of_separation_J_per_m2": 2.134, "spacing_between_outer_planes_A": 2.05}, "largest_force_eV_per_A": 0.022, "structure_from_learned_potential": {"cell_A": [[-0.0, 12.741, 0.0], [-11.034, -6.371, 0.0], [0.0, 0.0, 29.758]], "symbols": ["Zr", "S", "S", "Zr", "S", "S", "Zr", "S", "S", "Zr", "S", "S", "Zr", "S", "S", "Zr", "S", "S", "Zr", "S", "S", "Zr", "S", "S", "Zr", "S", "S", "Zr", "S", "S", "Zr", "S", "S", "Zr", "S", "S", "Ru", "Ru", "Ru", "Ru", "Ru", "Ru", "Ru", "Ru", "Ru", "Ru", "Ru", "Al", "Al", "Al", "Al", "Al", "Al", "Al", "Al", "Al", "Al", "Al", "Ru", "Ru", "Ru", "Ru", "Ru", "Ru", "Ru", "Ru", "Ru", "Ru", "Ru", "Al", "Al", "Al", "Al", "Al", "Al", "Al", "Al", "Al", "Al", "Al", "Ru", "Ru", "Ru", "Ru", "Ru", "Ru", "Ru", "Ru", "Ru", "Ru", "Ru", "Al", "Al", "Al", "Al", "Al", "Al", "Al", "Al", "Al", "Al", "Al", "Ru", "Ru", "Ru", "Ru", "Ru", "Ru", "Ru", "Ru", "Ru", "Ru", "Ru", "Al", "Al", "Al", "Al", "Al", "Al", "Al", "Al", "Al", "Al", "Al", "Ru", "Ru", "Ru", "Ru", "Ru", "Ru", "Ru", "Ru", "Ru", "Ru", "Ru", "Al", "Al", "Al", "Al", "Al", "Al", "Al", "Al", "Al", "Al", "Al", "Ru", "Ru", "Ru", "Ru", "Ru", "Ru", "Ru", "Ru", "Ru", "Ru", "Ru", "Al", "Al", "Al", "Al", "Al", "Al", "Al", "Al", "Al", "Al", "Al"], "positions_A": [[-11.665, 3.456, 21.306], [-11.497, 5.732, 22.486], [-10.289, 4.612, 19.383], [-7.91, 3.635, 20.133], [-7.994, 5.5, 21.999], [-5.772, 5.067, 19.254], [-9.8, 6.764, 20.734], [-9.851, 8.797, 22.322], [-7.857, 7.804, 19.404], [-11.728, 9.822, 20.965], [-11.766, 11.884, 22.672], [-10.011, 11.17, 19.67], [-6.085, 6.852, 21.115], [-6.298, 8.929, 22.483], [-4.21, 7.891, 19.63], [-8.109, 9.965, 20.854], [-7.821, 12.071, 22.249], [-6.139, 10.753, 19.333], [-9.972, 13.086, 21.402], [-9.556, 15.373, 22.326], [-8.417, 14.003, 19.498], [-2.564, 6.76, 21.384], [-2.547, 8.919, 22.758], [-0.736, 7.758, 19.794], [-4.325, 9.919, 21.188], [-4.516, 12.16, 22.338], [-2.443, 10.788, 19.711], [-6.232, 13.125, 20.37], [-6.145, 15.269, 21.694], [-3.913, 13.63, 19.261], [-2.44, 12.908, 21.223], [-2.671, 15.224, 22.211], [-0.673, 14.198, 19.386], [-4.226, 16.01, 20.27], [-4.431, 18.197, 22.359], [-2.422, 17.664, 19.555], [0.036, -0.009, 17.709], [-2.001, 2.229, 17.614], [-5.071, -0.511, 17.626], [-7.934, -3.466, 17.603], [-0.964, 7.571, 17.504], [-4.004, 4.596, 17.636], [-7.08, 1.738, 17.635], [-10.006, -1.228, 17.44], [-3.01, 9.917, 17.589], [-5.942, 6.956, 17.685], [-9.082, 4.116, 17.501], [-8.518, 6.646, 17.298], [-10.48, -3.74, 17.301], [-2.498, -0.335, 17.285], [-5.469, 9.561, 17.257], [-9.563, 1.433, 17.315], [-1.459, 4.975, 17.332], [-4.587, 2.097, 17.284], [-7.553, -0.84, 17.285], [-0.542, 10.076, 17.31], [-3.44, 7.254, 17.315], [-6.619, 4.244, 17.277], [-9.53, -4.923, 15.351], [-0.502, 3.764, 15.351], [-3.511, 0.869, 15.351], [-6.52, -2.027, 15.351], [-10.533, 2.606, 15.351], [-2.508, 6.081, 15.351], [-5.517, 3.185, 15.351], [-8.527, 0.29, 15.351], [-1.505, 11.294, 15.351], [-4.514, 8.398, 15.351], [-7.523, 5.502, 15.351], [-7.022, 8.108, 15.368], [-9.028, -2.317, 15.368], [-1.003, 1.158, 15.368], [-4.012, -1.738, 15.368], [-8.025, 2.896, 15.368], [-11.034, 0.0, 15.368], [-3.009, 3.475, 15.368], [-6.019, 0.579, 15.368], [-10.031, 5.212, 15.368], [-2.006, 8.687, 15.368], [-5.016, 5.792, 15.368], [-8.025, -3.475, 13.272], [-10.031, -1.158, 13.272], [-2.006, 2.317, 13.272], [-5.016, -0.579, 13.272], [-9.028, 4.054, 13.272], [-1.003, 7.529, 13.272], [-4.012, 4.633, 13.272], [-7.022, 1.738, 13.272], [-11.034, -6.371, 13.272], [-3.009, 9.846, 13.272], [-6.019, 6.95, 13.272], [-5.517, -3.185, 13.248], [-7.523, -0.869, 13.248], [-10.533, -3.764, 13.248], [-2.508, -0.29, 13.248], [-6.52, 4.344, 13.248], [-9.53, 1.448, 13.248], [-1.505, 4.923, 13.248], [-4.514, 2.027, 13.248], [-8.527, 6.66, 13.248], [-0.502, 10.135, 13.248], [-3.511, 7.239, 13.248], [-6.52, -2.027, 11.154], [-8.527, 0.29, 11.154], [-0.502, 3.764, 11.154], [-3.511, 0.869, 11.154], [-7.523, 5.502, 11.154], [-10.533, 2.606, 11.154], [-2.508, 6.081, 11.154], [-5.517, 3.185, 11.154], [-9.53, -4.923, 11.154], [-1.505, 11.294, 11.154], [-4.514, 8.398, 11.154], [-4.012, -1.738, 11.187], [-6.019, 0.579, 11.187], [-9.028, -2.317, 11.187], [-1.003, 1.158, 11.187], [-5.016, 5.792, 11.187], [-8.025, 2.896, 11.187], [-11.034, 0.0, 11.187], [-3.009, 3.475, 11.187], [-7.022, 8.108, 11.187], [-10.031, 5.212, 11.187], [-2.006, 8.687, 11.187], [-5.016, -0.579, 9.102], [-7.022, 1.738, 9.102], [-10.031, -1.158, 9.102], [-2.006, 2.317, 9.102], [-6.019, 6.95, 9.102], [-9.028, 4.054, 9.102], [-1.003, 7.529, 9.102], [-4.012, 4.633, 9.102], [-8.025, -3.475, 9.102], [-11.034, -6.371, 9.102], [-3.009, 9.846, 9.102], [-2.508, -0.29, 9.053], [-4.514, 2.027, 9.053], [-7.523, -0.869, 9.053], [-10.533, -3.764, 9.053], [-3.511, 7.239, 9.053], [-6.52, 4.344, 9.053], [-9.53, 1.448, 9.053], [-1.505, 4.923, 9.053], [-5.517, -3.185, 9.053], [-8.527, 6.66, 9.053], [-0.502, 10.135, 9.053], [-3.511, 0.869, 7.0], [-5.517, 3.185, 7.0], [-8.527, 0.29, 7.0], [-0.502, 3.764, 7.0], [-4.514, 8.398, 7.0], [-7.523, 5.502, 7.0], [-10.533, 2.606, 7.0], [-2.508, 6.081, 7.0], [-6.52, -2.027, 7.0], [-9.53, -4.923, 7.0], [-1.505, 11.294, 7.0], [-1.003, 1.158, 7.046], [-3.009, 3.475, 7.046], [-6.019, 0.579, 7.046], [-9.028, -2.317, 7.046], [-2.006, 8.687, 7.046], [-5.016, 5.792, 7.046], [-8.025, 2.896, 7.046], [-11.034, 0.0, 7.046], [-4.012, -1.738, 7.046], [-7.022, 8.108, 7.046], [-10.031, 5.212, 7.046]]}, "structure_after_dft": {"cell_A": [[-0.0, 12.741, 0.0], [-11.034, -6.371, 0.0], [0.0, 0.0, 29.758]], "symbols": ["Zr", "S", "S", "Zr", "S", "S", "Zr", "S", "S", "Zr", "S", "S", "Zr", "S", "S", "Zr", "S", "S", "Zr", "S", "S", "Zr", "S", "S", "Zr", "S", "S", "Zr", "S", "S", "Zr", "S", "S", "Zr", "S", "S", "Ru", "Ru", "Ru", "Ru", "Ru", "Ru", "Ru", "Ru", "Ru", "Ru", "Ru", "Al", "Al", "Al", "Al", "Al", "Al", "Al", "Al", "Al", "Al", "Al", "Ru", "Ru", "Ru", "Ru", "Ru", "Ru", "Ru", "Ru", "Ru", "Ru", "Ru", "Al", "Al", "Al", "Al", "Al", "Al", "Al", "Al", "Al", "Al", "Al", "Ru", "Ru", "Ru", "Ru", "Ru", "Ru", "Ru", "Ru", "Ru", "Ru", "Ru", "Al", "Al", "Al", "Al", "Al", "Al", "Al", "Al", "Al", "Al", "Al", "Ru", "Ru", "Ru", "Ru", "Ru", "Ru", "Ru", "Ru", "Ru", "Ru", "Ru", "Al", "Al", "Al", "Al", "Al", "Al", "Al", "Al", "Al", "Al", "Al", "Ru", "Ru", "Ru", "Ru", "Ru", "Ru", "Ru", "Ru", "Ru", "Ru", "Ru", "Al", "Al", "Al", "Al", "Al", "Al", "Al", "Al", "Al", "Al", "Al", "Ru", "Ru", "Ru", "Ru", "Ru", "Ru", "Ru", "Ru", "Ru", "Ru", "Ru", "Al", "Al", "Al", "Al", "Al", "Al", "Al", "Al", "Al", "Al", "Al"], "positions_A": [[-11.67, 3.458, 21.338], [-11.502, 5.752, 22.429], [-10.338, 4.547, 19.376], [-7.897, 3.598, 20.102], [-8.04, 5.485, 21.952], [-5.802, 5.094, 19.221], [-9.789, 6.763, 20.62], [-9.862, 8.761, 22.283], [-7.842, 7.858, 19.394], [-11.712, 9.832, 20.922], [-11.735, 11.867, 22.622], [-9.95, 11.14, 19.658], [-6.143, 6.809, 21.107], [-6.261, 8.901, 22.494], [-4.242, 7.873, 19.605], [-8.089, 9.921, 20.898], [-7.796, 12.062, 22.266], [-6.086, 10.769, 19.369], [-9.891, 13.062, 21.377], [-9.559, 15.351, 22.3], [-8.406, 13.961, 19.484], [-2.53, 6.722, 21.372], [-2.55, 8.872, 22.719], [-0.752, 7.763, 19.806], [-4.345, 9.891, 21.193], [-4.529, 12.133, 22.346], [-2.454, 10.805, 19.74], [-6.218, 13.148, 20.356], [-6.153, 15.275, 21.696], [-3.88, 13.614, 19.246], [-2.497, 12.916, 21.276], [-2.678, 15.249, 22.138], [-0.699, 14.208, 19.358], [-4.281, 16.03, 20.219], [-4.431, 18.172, 22.29], [-2.423, 17.664, 19.521], [0.049, -0.035, 17.718], [-2.032, 2.239, 17.598], [-5.057, -0.522, 17.625], [-7.96, -3.499, 17.546], [-0.967, 7.554, 17.494], [-3.976, 4.583, 17.628], [-7.083, 1.747, 17.644], [-9.996, -1.236, 17.423], [-3.017, 9.921, 17.578], [-5.929, 7.005, 17.671], [-9.072, 4.11, 17.507], [-8.516, 6.641, 17.288], [-10.502, -3.753, 17.277], [-2.501, -0.342, 17.262], [-5.483, 9.583, 17.243], [-9.562, 1.43, 17.295], [-1.452, 4.97, 17.309], [-4.611, 2.094, 17.279], [-7.534, -0.838, 17.256], [-0.553, 10.055, 17.298], [-3.438, 7.264, 17.291], [-6.612, 4.225, 17.261], [-9.53, -4.923, 15.342], [-0.502, 3.764, 15.342], [-3.511, 0.869, 15.342], [-6.52, -2.027, 15.342], [-10.533, 2.606, 15.342], [-2.508, 6.081, 15.342], [-5.517, 3.185, 15.342], [-8.527, 0.29, 15.342], [-1.505, 11.294, 15.342], [-4.514, 8.398, 15.342], [-7.523, 5.502, 15.342], [-7.022, 8.108, 15.368], [-9.028, -2.317, 15.368], [-1.003, 1.158, 15.368], [-4.012, -1.738, 15.368], [-8.025, 2.896, 15.368], [-11.034, 0.0, 15.368], [-3.009, 3.475, 15.368], [-6.019, 0.579, 15.368], [-10.031, 5.212, 15.368], [-2.006, 8.687, 15.368], [-5.016, 5.792, 15.368], [-8.025, -3.475, 13.273], [-10.031, -1.158, 13.273], [-2.006, 2.317, 13.273], [-5.016, -0.579, 13.273], [-9.028, 4.054, 13.273], [-1.003, 7.529, 13.273], [-4.012, 4.633, 13.273], [-7.022, 1.738, 13.273], [-11.034, -6.371, 13.273], [-3.009, 9.846, 13.273], [-6.019, 6.95, 13.273], [-5.517, -3.185, 13.251], [-7.523, -0.869, 13.251], [-10.533, -3.764, 13.251], [-2.508, -0.29, 13.251], [-6.52, 4.344, 13.251], [-9.53, 1.448, 13.251], [-1.505, 4.923, 13.251], [-4.514, 2.027, 13.251], [-8.527, 6.66, 13.251], [-0.502, 10.135, 13.251], [-3.511, 7.239, 13.251], [-6.52, -2.027, 11.162], [-8.527, 0.29, 11.162], [-0.502, 3.764, 11.162], [-3.511, 0.869, 11.162], [-7.523, 5.502, 11.162], [-10.533, 2.606, 11.162], [-2.508, 6.081, 11.162], [-5.517, 3.185, 11.162], [-9.53, -4.923, 11.162], [-1.505, 11.294, 11.162], [-4.514, 8.398, 11.162], [-4.012, -1.738, 11.196], [-6.019, 0.579, 11.196], [-9.028, -2.317, 11.196], [-1.003, 1.158, 11.196], [-5.016, 5.792, 11.196], [-8.025, 2.896, 11.196], [-11.034, 0.0, 11.196], [-3.009, 3.475, 11.196], [-7.022, 8.108, 11.196], [-10.031, 5.212, 11.196], [-2.006, 8.687, 11.196], [-5.016, -0.579, 9.123], [-7.022, 1.738, 9.123], [-10.031, -1.158, 9.123], [-2.006, 2.317, 9.123], [-6.019, 6.95, 9.123], [-9.028, 4.054, 9.123], [-1.003, 7.529, 9.123], [-4.012, 4.633, 9.123], [-8.025, -3.475, 9.123], [-11.034, -6.371, 9.123], [-3.009, 9.846, 9.123], [-2.508, -0.29, 9.08], [-4.514, 2.027, 9.08], [-7.523, -0.869, 9.08], [-10.533, -3.764, 9.08], [-3.511, 7.239, 9.08], [-6.52, 4.344, 9.08], [-9.53, 1.448, 9.08], [-1.505, 4.923, 9.08], [-5.517, -3.185, 9.08], [-8.527, 6.66, 9.08], [-0.502, 10.135, 9.08], [-3.511, 0.869, 7.023], [-5.517, 3.185, 7.023], [-8.527, 0.29, 7.023], [-0.502, 3.764, 7.023], [-4.514, 8.398, 7.023], [-7.523, 5.502, 7.023], [-10.533, 2.606, 7.023], [-2.508, 6.081, 7.023], [-6.52, -2.027, 7.023], [-9.53, -4.923, 7.023], [-1.505, 11.294, 7.023], [-1.003, 1.158, 7.056], [-3.009, 3.475, 7.056], [-6.019, 0.579, 7.056], [-9.028, -2.317, 7.056], [-2.006, 8.687, 7.056], [-5.016, 5.792, 7.056], [-8.025, 2.896, 7.056], [-11.034, 0.0, 7.056], [-4.012, -1.738, 7.056], [-7.022, 8.108, 7.056], [-10.031, 5.212, 7.056]]}}], "notes_on_the_results": {"notes": ["in the first cell, the atoms of the sheet's lowest plane lie from 1.81 to 2.38 Å over the contact's top plane, and the barriers are means over places that differ by up to 0.33 eV", "in the second cell, the atoms of the sheet's lowest plane lie from 1.79 to 2.37 Å over the contact's top plane, and the barriers are means over places that differ by up to 0.34 eV", "a bond in the sheet has changed by over 10%, so the barriers only say where the free sheet's edges would lie"]}, "run_times": ["starting structure from the learned potential PET-MAD, 2 runs (146 to 168 atoms): 165 to 176 s each on 16 vCPUs (AMD EPYC).", "r²SCAN+rVV10 relaxation in our DFT code, 2 runs (146 to 168 atoms): 1,124 to 2,558 s each on 60 vCPUs (Intel Xeon).", "r²SCAN+rVV10 single point in our DFT code, 2 runs (146 to 168 atoms): 416 to 501 s each on 60 vCPUs (Intel Xeon).", "r²SCAN+rVV10 single points on the whole and its two parts in our DFT code, 2 runs (146 to 168 atoms): 184 to 308 s each on 60 vCPUs (AMD EPYC)."]}